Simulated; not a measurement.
{"formula": "V5As3", "space_group": "I4/mcm", "property": "orbital make-up of the electronic states", "method": {"name": "r²SCAN, with Löwdin's projections of the states", "program": "our DFT code", "known_error": "In our tests on 61 crystals, our DFT code and VASP agreed within 0.05 eV on a centre and 1 point on a share nine times in ten, but another choice of orbitals often changes a share by 10 to 60% of itself, and typically moves a centre by 0.1 eV, or by 0.3 for an early metal's d and 0.7 for a metal's p."}, "notes": ["Our DFT code projects the states on free atoms' orbitals, made orthogonal by Löwdin's method, and our own script averages over energy, so counts and shares are approximate.", "A shell's centre is the mean energy of the middle 80% of its filled states, over all its element's atoms, and its marks are the means around their 10% and 90% points. Its count includes its share of the bonds, so a formally empty shell has one too.", "Energies are from the Fermi level, and states are counted down to −17 eV. A shell may have gaps between its marks, so its centre is a mean and needn't be a level. Weight in a distant band can pull a mark far out, and the centre too.", "Densities of states are of both spins, and are converged to about 5%, except beside narrow peaks and in dips. Those at the Fermi level are averaged over about 0.1 eV, so beside a steep edge they take in its tail.", "The rest of the states lies in shells that aren't named, such as most elements' outer s, or in no orbital, as between the atoms. Most metals' empty p shells aren't projected on, so their neighbours' counts and shares take in part of that weight.", "The remaining notes are on the crystal's structure and ground state.", "A real form can lie above another if it is made at high pressure or temperature. DFT can also misrank two forms, as r²SCAN puts rutile above anatase, and hcp Co above bcc.", "r²SCAN can give a metal moments that are too large, or that the real one lacks, and can choose the wrong order."], "caution": "The crystal's structure or ground state is in some doubt; see the notes after the results.", "structure": {"cell": {"a": 9.513, "c": 4.906}, "sites": [["V", "4b", 0, 0.5, 0.25], ["V", "16k", 0.0801, 0.2272, 0], ["As", "4a", 0, 0, 0.25], ["As", "8h", 0.1625, 0.6625, 0]], "relaxed_in": "r²SCAN", "starting_structure": "a calculated one from the Materials Project"}, "values": {"filled_shells": {"V 3d": {"electrons_per_atom": 4.1, "centre_eV": -2.03, "lower_mark_eV": -5.2, "upper_mark_eV": -0.4}, "As 4s": {"electrons_per_atom": 1.5, "centre_eV": -12.71, "lower_mark_eV": -14.7, "upper_mark_eV": -9.0}, "As 4p": {"electrons_per_atom": 3.8, "centre_eV": -5.06, "lower_mark_eV": -7.5, "upper_mark_eV": -3.1}}, "states_at_the_fermi_level_per_eV_per_atom": 0.65, "mean_states_per_eV_per_atom_in_ranges_from_the_fermi_level": {"−1.5 to 0 eV": 0.75, "−0.3 to 0 eV": 0.71, "0 to 0.3 eV": 0.64, "0 to 1.5 eV": 1.0}, "shares_at_the_fermi_level_percent": {"V 3d": 91, "As 4p": 4, "As 4s": 1, "the rest": 4}, "states_at_the_fermi_level_per_eV_per_atom_of_its_element": {"V 3d": 0.95, "As 4s": 0.01, "As 4p": 0.073}}, "ground_state": {"method": "r²SCAN", "program": "our DFT code", "energy_above_hull_meV_per_atom": 99, "magnetic_order": "antiferromagnetic"}, "notes_on_the_results": {"notes": ["Within 1.5 eV of the Fermi level the density of states, per eV and atom and averaged over about 0.1 eV, is highest (1.44) at +1.25 eV. Within 1.5 eV of the Fermi level it is lowest (0.54) at −1.05 eV.", "The remaining notes are on the crystal's structure and ground state.", "Another structure of this formula, one from the Materials Project in space group Pnma, lies 74 meV per atom below the crystal."]}, "run_times": {"this_property": ["Our DFT code, r²SCAN single point with density of states (16 atoms, 8×8×8 k-mesh, 15×15×15 k-mesh for the density of states, spin-polarised): 2.8 min on 16 vCPUs (AMD EPYC)."]}}